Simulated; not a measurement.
{"formula": "La3TaO7", "space_group": "Cmmm", "property": "phonon spectrum", "method": {"name": "harmonic phonons by finite displacements in r²SCAN", "program": "Our DFT code for the forces and phonopy 4.13 for the interpolation, with our own scripts for the force constants and sums", "known_error": "In our tests of r²SCAN, 11 of 136 crystals with a measured structure had an imaginary mode, and in 7 crystals whose lowest mode was at 20i to 73i cm⁻¹, VASP's lay within 9 cm⁻¹ of it."}, "notes": ["The force constants are from frozen waves at 9 distinct wavevectors, on a superlattice that is at least 13 Å across.", "The LO–TO splitting is from Born charges and ε∞ found by perturbation theory in our DFT code with r²SCAN.", "The zone's boundary is listed only where a wave doubles the cell.", "The dispersion's lines are in the reciprocal axes of the conventional cell, and run from Γ up to the wave that doubles the primitive cell. A point with * is interpolated, which is least sure for the lowest branches, and can make a real mode imaginary. At ζ = 0 the longitudinal modes have their shift for that direction.", "A negative frequency is an imaginary one.", "Wavevectors q are in the reciprocal axes of the conventional cell. After ≡ comes the shortest equivalent one.", "The values leave out spin–orbit coupling.", "The remaining notes are on the crystal's structure and ground state.", "In a wide-gap oxide of Ti, V, Nb, Ta, Mo or W, the gap in r²SCAN is typically 0 to 15% below the measured edge of absorption, by our tests.", "With spin–orbit coupling a gap in r²SCAN is usually too narrow, so it needn't be nearer the real one than the gap without."], "caution": "Some of these results are doubtful; see the notes after them.", "structure": {"cell": {"a": 7.689, "b": 11.12, "c": 3.957}, "sites": [["La", "2a", 0, 0, 0], ["La", "4f", 0.25, 0.25, 0.5], ["Ta", "2b", 0.5, 0, 0], ["O", "2c", 0.5, 0, 0.5], ["O", "4j", 0, 0.1301, 0.5], ["O", "8p", 0.1905, 0.377, 0]], "relaxed_in": "r²SCAN", "starting_structure": "a calculated one from the Alexandria database"}, "values": {"has_imaginary_modes": true, "most_imaginary_frequency_cm-1": -114, "most_imaginary_at": "q = (0, 0, 1/2)", "highest_frequency_cm-1": 881, "optical_frequencies_at_gamma_cm-1": [-56, 26, 49, 60, 74, 81, 119, 121, 163, 167, 225, 235, 238, 263, 275, 289, 290, 294, 297, 363, 374, 375, 399, 432, 441, 460, 501, 581, 624, 714], "frequencies_at_zone_boundary_cm-1": {"q = (0, 0, 1/2)": [-114, -75, 34, 111, 122, 123, 130, 144, 149, 173, 174, 174, 185, 186, 215, 246, 281, 284, 291, 329, 334, 362, 404, 408, 429, 433, 450, 461, 513, 516, 524, 576, 881], "q = (1/2, 1/2, 1/2)": [-102, 64, 68, 80, 99, 118, 120, 131, 144, 154, 174, 184, 186, 219, 233, 248, 260, 272, 308, 334, 358, 366, 373, 388, 429, 433, 443, 507, 511, 520, 521, 564, 879], "q = (1/2, 1/2, 0)": [-33, 44, 48, 57, 76, 78, 83, 96, 113, 116, 139, 141, 200, 217, 251, 251, 256, 285, 285, 289, 333, 345, 346, 372, 375, 406, 454, 456, 506, 582, 605, 647, 709], "q = (1, 0, 1/2)": [-22, 24, 72, 92, 97, 117, 118, 128, 134, 143, 158, 181, 201, 218, 236, 248, 261, 279, 300, 320, 350, 362, 368, 407, 409, 460, 474, 495, 497, 498, 541, 560, 878], "q = (1, 0, 0) ≡ (0, 1, 0)": [32, 49, 52, 57, 71, 76, 89, 96, 100, 128, 147, 179, 190, 190, 240, 250, 281, 284, 296, 299, 331, 348, 350, 359, 368, 384, 465, 492, 514, 583, 623, 628, 705]}, "dispersion_cm-1": {"(ζ, 0, 0)": {"ζ = 0": [-56, 0, 0, 0, 27, 60, 74, 81, 119, 121, 142, 163, 167, 225, 237, 238, 263, 275, 289, 294, 297, 363, 374, 375, 384, 429, 432, 441, 501, 581, 624, 629, 714], "ζ = 1/2*": [-25, 47, 50, 51, 73, 76, 88, 92, 112, 123, 133, 164, 179, 228, 249, 254, 263, 265, 276, 319, 323, 326, 361, 368, 383, 404, 449, 462, 509, 582, 618, 628, 711], "ζ = 1": [32, 49, 52, 57, 71, 76, 89, 96, 100, 128, 147, 179, 190, 190, 240, 250, 281, 284, 296, 299, 331, 348, 350, 359, 368, 384, 465, 492, 514, 583, 623, 628, 705]}, "(0, ζ, 0)": {"ζ = 0": [0, 0, 0, 26, 49, 55, 60, 76, 81, 119, 121, 167, 184, 225, 235, 238, 275, 288, 290, 294, 297, 363, 374, 375, 383, 399, 441, 460, 501, 581, 622, 624, 714], "ζ = 1/2*": [29, 37, 45, 53, 61, 69, 85, 96, 101, 102, 115, 165, 182, 230, 236, 242, 282, 286, 292, 294, 308, 362, 364, 366, 372, 385, 456, 480, 507, 582, 624, 625, 710], "ζ = 1": [32, 49, 52, 57, 71, 76, 89, 96, 100, 128, 147, 179, 190, 190, 240, 250, 281, 284, 296, 299, 331, 348, 350, 359, 368, 384, 465, 492, 514, 583, 623, 628, 705]}, "(0, 0, ζ)": {"ζ = 0": [-56, 0, 0, 0, 26, 49, 74, 75, 81, 119, 121, 163, 167, 235, 238, 263, 270, 289, 290, 294, 297, 363, 374, 375, 399, 432, 441, 460, 495, 501, 624, 710, 714], "ζ = 1/4": [-81, -26, 32, 80, 84, 96, 119, 121, 128, 159, 159, 162, 179, 207, 216, 263, 271, 288, 299, 318, 319, 361, 371, 376, 410, 439, 461, 466, 482, 506, 591, 622, 831], "ζ = 1/2": [-114, -75, 34, 111, 122, 123, 130, 144, 149, 173, 174, 174, 185, 186, 215, 246, 281, 284, 291, 329, 334, 362, 404, 408, 429, 433, 450, 461, 513, 516, 524, 576, 881]}}, "density_of_states": {"bin_width_cm-1": 50, "percent_of_modes": [4, 10, 13, 10, 7, 10, 8, 10, 5, 8, 4, 4, 3, 0, 1, 1, 1, 1], "percent_imaginary": 3.2}, "mean_frequency_cm-1": null, "zero_point_energy_meV_per_atom": null, "vibrational_entropy_J_per_K_mol_atoms": null, "isochoric_heat_capacity_J_per_K_mol_atoms": null}, "ground_state": {"method": "r²SCAN", "program": "our DFT code", "energy_above_hull_meV_per_atom": 25, "magnetic_order": "none"}, "notes_on_the_results": {"notes": ["There are imaginary modes at 8 of the 9 wavevectors that were calculated. The lowest calculated mode is 114i cm⁻¹ at q = (0, 0, 1/2). It has 59% of its kinetic energy on O and 41% on La. O moves furthest. So the crystal would distort at 0 K, unless zero-point motion prevents it. Heat can make such a structure stable, which harmonic phonons can't show.", "The optical frequencies at Γ are without the shift of the longitudinal modes, which takes none above the highest.", "The sums over the modes don't count as values, since they need every mode to be real. With every imaginary mode, which is 3.2% of all, taken as a real one of the same size, the sums over the zone give a mean frequency of 288 cm⁻¹, a zero-point energy of 53.5 meV per atom, and at 298 K an entropy of 25.8 and a heat capacity of 20.6 J/(K·mol of atoms).", "The remaining notes are on the crystal's structure and ground state.", "The crystal lies 25 meV per atom above another structure of this formula, one from the Materials Project in space group Cmcm."]}, "run_times": {"this_property": ["Our DFT code, r²SCAN single point, 55 runs: from 12 s (11 atoms, 64 k-points) to 35 s (22 atoms, 32 k-points) on 4 vCPUs (AMD EPYC), summing to 26 min.", "Our DFT code, r²SCAN single point, 19 runs (44 atoms, 16 k-points): 11 to 22 s each on 16 vCPUs (AMD EPYC), summing to 5.7 min.", "Our DFT code, r²SCAN DFPT permittivity and Born charges with their ground state (11 atoms, 54 k-points, further k-points of its own for the field's response): 14 s on 16 vCPUs (AMD EPYC).", "phonopy, phonon spectrum and thermal properties from given force constants (11 atoms): 6 s on 4 vCPUs (Intel Xeon).", "phonopy, phonon density of states from given force constants (11 atoms): 4 s on 4 vCPUs (Intel Xeon).", "phonopy, phonon dispersion from given force constants (11 atoms): 2 s on 4 vCPUs (Intel Xeon).", "Together these used 3.3 vCPU-hours."]}}